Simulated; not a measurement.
{"formula": "ZrTiSi2", "space_group": "P2_1/m", "property": "plasma frequency and Fermi velocity", "method": {"name": "r²SCAN", "program": "The DFT code and BoltzTraP2 26.3.1", "known_error": "In our tests on 28 metals, its plasma frequencies missed the measured ones by 13% in the median and were mostly too high, most of all in the magnets Fe and FeSn, at 1.7 and 2.6 times the measured."}, "notes": ["BoltzTraP2 interpolated the bands from 3107 irreducible k-points. The sums over the Fermi surface are at 300 K, without spin–orbit coupling. The plasma frequency is Drude's, unscreened. All electrons are taken to have one mean free path λ, which isn't calculated. Correlations that make electrons heavier are left out."], "structure": {"cell": {"a": 5.17, "b": 3.711, "c": 6.795, "beta": 91.18}, "sites": [["Zr", "2e", 0.1289, 0.25, 0.178], ["Ti", "2e", 0.3746, 0.25, 0.6755], ["Si", "2e", 0.6357, 0.25, 0.0498], ["Si", "2e", 0.8514, 0.25, 0.5354]], "relaxed_in": "r²SCAN", "starting_structure": "a calculated one from the Open Quantum Materials Database"}, "values": {"plasma_frequency_eV": 2.56, "rms_fermi_velocity_1e5_m_per_s": 4.16, "resistivity_times_mean_free_path_1e-16_ohm_m2": 32.3, "lowest_plasma_frequency_eV": 2.52, "highest_plasma_frequency_eV": 2.58, "resistivity_times_mean_free_path_along_best_axis_1e-16_ohm_m2": 30.6, "resistivity_times_mean_free_path_along_worst_axis_1e-16_ohm_m2": 34.0}, "ground_state": {"method": "r²SCAN", "program": "dft", "energy_above_hull_meV_per_atom": 38, "magnetic_order": "none"}, "notes_on_the_results": {"notes": ["The plasma frequency is 2.58 eV along b, 2.57 at 10° from [10−1] and 2.52 at 25° from [101], with a root mean square of 2.56. On their own k-mesh, these sums have 0.24 states per eV and atom at the Fermi level.", "The resistivity times λ is 30.6 × 10⁻¹⁶ Ω m² along b, 32.4 at 9° from c and 34.0 at 9° from the normal to the bc plane, with a harmonic mean of 32.3.", "The remaining notes are on the crystal's structure and ground state.", "Another structure of this formula, one from OQMD in space group Pmn2_1, lies 17 meV per atom below the crystal."]}, "run_times": {"this_property": ["r²SCAN single point with band energies, 8 runs (8 atoms, 336 k-points): from 4 s (bands at 155 k-points) to 28 s (bands at 1,148 k-points) on 16 vCPUs, summing to 1.8 min.", "BoltzTraP2, band interpolation and Boltzmann transport, 4 runs (8 atoms, 5 bands): from 3 s (155 irreducible k-points) to 56 s (3,107 irreducible k-points) on 4 vCPUs (AMD EPYC), summing to 70 s.", "Together these used 34 vCPU-minutes."]}}